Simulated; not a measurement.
{"formula": "KNa3Pa4O12", "space_group": "Im-3", "property": "spin–orbit splittings at the band edges", "method": {"name": "r²SCAN with spin–orbit coupling", "program": "dft", "known_error": "In our tests on 11 semiconductors with no atom heavier than tellurium, r²SCAN's split-off energies were typically 5% under the measured ones (in Carrier and Wei, arXiv:cond-mat/0403409), while its gaps are usually too narrow, and its spin splittings have had only one test against measurement (Sakano et al., arXiv:1205.3005)."}, "notes": ["The bands, and so the gap, were made self-consistent with spin–orbit coupling, with no atom moved.", "The crystal has an inversion, which with time reversal keeps every level twofold, so no band's spins are split.", "The remaining notes are on the crystal's structure and ground state.", "Few compounds of Pa have been made, so a missing competing phase is likelier than usual.", "Where empty 5f levels set the gap, that in r²SCAN can be far narrower than a hybrid functional's, and we haven't tested it against measurement.", "With spin–orbit coupling a gap in r²SCAN is usually too narrow, so it needn't be nearer the real one than the gap without."], "caution": "Some of these results are doubtful; see the notes after them.", "structure": {"cell": {"a": 8.427}, "sites": [["K", "2a", 0, 0, 0], ["Na", "6b", 0, 0.5, 0.5], ["Pa", "8c", 0.25, 0.25, 0.25], ["O", "24g", 0, 0.1984, 0.2934]], "relaxed_in": "r²SCAN", "starting_structure": "a calculated one from the Alexandria database"}, "values": {"r²SCAN_gap_without_the_coupling_eV": 3.44, "r²SCAN_gap_with_the_coupling_eV": 2.84, "valence_top_at": "Γ", "conduction_bottom_at": "H", "valence_spin_splitting_meV": 0, "valence_spin_splitting_coefficient_α_eV_Å": 0, "conduction_spin_splitting_meV": 0, "conduction_spin_splitting_coefficient_α_eV_Å": 0}, "ground_state": {"method": "r²SCAN", "program": "dft", "energy_above_hull_meV_per_atom": 7, "magnetic_order": "none"}, "notes_on_the_results": {"notes": ["Without the coupling, the valence edge at Γ is a threefold level. With it, the second pair of levels there lies under 1 meV lower than the first, and the third 981 meV lower. The closest fit to one threefold level has a split-off energy of 981 meV. That doesn't count as a value, since without the coupling another level lies 595 meV lower, and the coupling here may be strong enough to mingle the two.", "Without the coupling, the conduction edge isn't a threefold level that lies clear of the other bands, so it gets no split-off energy."]}, "run_times": {"this_property": ["r²SCAN+SOC single point with band energies (20 atoms, 32 k-points, with a search for the band edges over many further k-points): 11 s on 16 vCPUs (Intel Xeon)."]}}